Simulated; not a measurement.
{"formula": "TiO2", "space_group": "P4_2/mnm", "property": "a dopant's or impurity's charge states, levels and formation energy", "of": {"defect": "Sr on Ti's site"}, "series": ["Guests on Ti's site in TiO2 (P4_2/mnm)", "Sr on Ti's site in different crystals"], "results": {"r²SCAN": {"method": {"name": "r²SCAN supercell at one k-point, searched from several starting structures in PBEsol, corrected for its size, and set against HSE06's band edges, with the energies of the states that are stable or nearly so from a larger supercell of 192 atoms", "program": "VASP 6.6.1 for the supercells and the alignment of the band edges, and our DFT code for the host's permittivities, gap in HSE06 and competing phases, with our own scripts for the search, the relaxations and the size correction", "known_error": "As it's run here, against 16 measured levels of s and p elements on a site (12 in Si or Ge), this method was 0.09 eV off on average, or 7% of the gap (34% at worst), where guessing mid-gap is 31% off. That passed our mark. It gave no value for 2 more. The tests of the method as it's run here weren't blind: the calculation, and our rules for which values count, were refined after results on those cases had been seen, though nothing was fitted to them. Formation energies were checked only for 8 interstitial 3d metals in Si, and were 0.43 eV (16%) from measured ones on average, and mostly too low.", "formation_energies": "They are VASP's, all lowered by 0.09 eV, which is our DFT code's difference from it on single points at a charge of −2, each with its own elements. That is because VASP's PAW files here are lighter."}, "values": {"host_band_gap_in_HSE06_eV": 3.38, "stable_charges": [0, -2], "further_charges_may_be_stable": true, "transition_levels": [{"charges": "0/-2", "above_valence_band_eV": 0.84, "below_conduction_band_eV": 2.53}], "formation_energy_with_fermi_level_at_valence_band_top_eV": {"0": 5.07, "-2": 6.76}, "formation_energy_with_fermi_level_in_mid_gap_eV": 3.38, "growth_for_these_energies": {"favours_the_defect": "most", "chemical_potentials_from_elements_at_0_K_eV": {"Sr": -6.2, "Ti": -7.76}, "in_equilibrium_with": ["O₂ gas at 1000 K and 1 bar", "solid SrTiO₃ from the Materials Project"]}}, "bader_charges": {"method": "Bader's partition of r²SCAN's density in our DFT code, on VASP's structures and spins, in units of e. They are usually much smaller than formal charges.", "by_the_cell's_charge": {"0": {"guest": 1.61, "atom_that_it_replaces": 2.38, "nearest_neighbours": [{"element": "O", "count": 6, "mean_charge": -1.07, "in_the_perfect_crystal": -1.19}]}, "−2": {"guest": 1.58, "atom_that_it_replaces": 2.38, "nearest_neighbours": [{"element": "O", "count": 6, "mean_charge": -1.16, "in_the_perfect_crystal": -1.19}]}}}, "second_code": {"method": "Our DFT code repeated the stable states in r²SCAN as single points on VASP's structures and spins, with its own PAW files and its own energies of the elements. It then searched each for a lower electronic state, with the spin free and the atoms held. The structures, the band edges, any change in a larger supercell and any hydrogen-like estimate are taken from the first calculation, so those aren't checked.", "levels_above_valence_band": {"(0/−2)": {"VASP_eV": 0.84, "dft_eV": 0.89, "difference_as_percent_of_the_gap": 1.3}}, "formation_energy_from_the_elements_in_mid_gap": {"VASP_eV": 5.04, "dft_eV": 4.95, "difference_as_percent": -1.8}, "search_by_charge": {"0": "It found no state more than 0.05 eV lower.", "−2": "It found no state more than 0.05 eV lower."}}}, "HSE06": {"method": {"name": "HSE06 supercell at one k-point, with the atoms relaxed from where r²SCAN left them after a search in PBEsol, and corrected for its size, with r²SCAN's changes of energy in a larger supercell of 192 atoms", "program": "Our DFT code, after the semilocal runs in VASP 6.6.1, with our own scripts for the search, the relaxations and the size correction", "known_error": "As it's run here, against 18 measured levels of s and p elements on a site (13 in Si or Ge), this method was 0.08 eV off on average, or 9% of the gap (36% at worst), and mostly too high, where guessing mid-gap is 32% off. That passed our mark. The tests of the method as it's run here weren't blind: the calculation, and our rules for which values count, were refined after results on those cases had been seen, though nothing was fitted to them."}, "values": {"host_band_gap_eV": 3.42, "stable_charges": [0, -2], "further_charges_may_be_stable": true, "transition_levels": [{"charges": "0/-2", "above_valence_band_eV": 1.04, "below_conduction_band_eV": 2.37}]}}, "DD-RSH-CAM": {"method": {"name": "DD-RSH-CAM supercell at one k-point, with the atoms relaxed from where r²SCAN left them after a search in PBEsol, and corrected for its size, with r²SCAN's changes of energy in a larger supercell of 192 atoms", "program": "Our DFT code, after the semilocal runs in VASP 6.6.1, with our own scripts for the search, the relaxations and the size correction", "known_error": "As it's run here, against 16 measured levels of s and p elements on a site (13 in Si or Ge), this method was 0.10 eV off on average, or 10% of the gap (42% at worst), and mostly too high, where guessing mid-gap is 31% off. That passed our mark. It gave no value for 2 more. The tests of the method as it's run here weren't blind: the calculation, and our rules for which values count, were refined after results on those cases had been seen, though nothing was fitted to them."}, "values": {"host_band_gap_eV": 4.12, "stable_charges": [0, -2], "further_charges_may_be_stable": true, "transition_levels": [{"charges": "0/-2", "above_valence_band_eV": 1.34, "below_conduction_band_eV": 2.77}]}}}, "formation_energy_from_the_elements_in_mid_gap": {"about": "The guest comes from its element at 0 K, and any atom that it replaces returns to its own, so no compound limits their chemical potentials. The Fermi level is in the middle of HSE06's gap, and each method has its own lowest charge there. The elements have r²SCAN's structures and magnetic orders in each method, but for weak moments and moves worth under 0.05 eV, and any change that r²SCAN found in a larger supercell is added in each. Unless it's noted otherwise, the r²SCAN and rev-vdW-DF2 values are VASP's, shifted by our DFT code's difference from it on single points in r²SCAN. The HSE06 value comes from the same code and supercells as its levels, with no dispersion forces. The rev-vdW-DF2 value comes from single points in VASP on r²SCAN's structures and spins, at each charge within 0.5 eV of the lowest in r²SCAN. HSE06's and rev-vdW-DF2's formation energies haven't been checked against measurements. HSE06's value rests on elemental Ti, and a hybrid is poorly suited to a metal with partly filled d bands.", "r²SCAN": {"program": "VASP, shifted towards our DFT code", "charge": -2, "energy_eV": 4.95}, "HSE06": {"program": "our DFT code", "charge": -2, "energy_eV": 5.08, "by_charge_with_fermi_level_at_valence_band_top_eV": {"0": 6.41, "−2": 8.49}}, "rev-vdW-DF2": {"program": "VASP, shifted towards our DFT code", "charge": -2, "energy_eV": 4.44}, "agreement": {"on_the_sign": "they agree", "spread_eV": 0.64, "spread_as_percent_of_the_mean_size": 13}}, "explaining_quantities": {"about": "These are for the first supercell, and the charges that came out stable, except those whose energy is only an estimate. Each functional relaxes from the last one's structure, and stops once it's predicted to gain under 8 meV more (16 in r²SCAN, after its first step), so distances may be a few hundredths of an Å off its own minimum, or still the last one's. One k-point can split bonds that should be equal, by as much as 6% for a soft centre in a narrow gap, and so a splitting of that size doesn't show a real distortion. A guest's move off its site may be false too. Orbitals are Kohn–Sham ones at the supercell's one k-point, which misses the band edges, and count from that functional's own valence-band top with no correction for the cell's charge, so they aren't transition levels. The nearest atoms needn't all be bonded.", "host_band_edges_on_r²SCAN's_structure_with_the_mean_potentials_aligned": {"r²SCAN": {"valence_band_top_eV": 0.0, "conduction_band_bottom_eV": 2.19}, "HSE06": {"valence_band_top_eV": -0.63, "conduction_band_bottom_eV": 2.75}}, "r²SCAN": {"moments_and_shares": "within VASP's atomic spheres", "nearest_atoms_of_the_replaced_atom_Å": {"O": [1.95, 1.95, 1.95, 1.95, 1.98, 1.98]}, "by_charge": {"0": {"nearest_atoms_Å": {"O": [2.27, 2.29, 2.38, 2.39, 2.54, 2.82]}, "guest_off_its_site_Å": 0.59, "largest_move_of_a_host_atom_Å": 1.02, "the_cell's_moment_μB": 0, "highest_filled_orbital": {"eV": -0.19, "percent_on_the_guest": 0}, "lowest_empty_orbital": {"eV": 2.46, "percent_on_the_guest": 0}}, "-2": {"nearest_atoms_Å": {"O": [2.25, 2.25, 2.36, 2.37]}, "guest_off_its_site_Å": 0.25, "largest_move_of_a_host_atom_Å": 0.48, "the_cell's_moment_μB": 0, "highest_filled_orbital": {"eV": -0.17, "percent_on_the_guest": 0}, "lowest_empty_orbital": {"eV": 2.41, "percent_on_the_guest": 0}}}}, "HSE06": {"moments_and_shares": "Hirshfeld's and Voronoi's, in our DFT code", "nearest_atoms_of_the_replaced_atom_Å": {"O": [1.94, 1.94, 1.94, 1.94, 1.99, 1.99]}, "by_charge": {"0": {"nearest_atoms_Å": {"O": [2.28, 2.29, 2.39, 2.39, 2.54]}, "guest_off_its_site_Å": 0.56, "largest_move_of_a_host_atom_Å": 1.02, "the_cell's_moment_μB": 0, "highest_filled_orbital": {"eV": -0.24, "percent_on_the_guest": 0}, "lowest_empty_orbital": {"eV": 3.65, "percent_on_the_guest": 0}}, "-2": {"nearest_atoms_Å": {"O": [2.25, 2.27, 2.35, 2.36]}, "guest_off_its_site_Å": 0.2, "largest_move_of_a_host_atom_Å": 0.46, "the_cell's_moment_μB": 0, "highest_filled_orbital": {"eV": -0.21, "percent_on_the_guest": 0}, "lowest_empty_orbital": {"eV": 3.58, "percent_on_the_guest": 0}}}}, "DD-RSH-CAM": {"moments_and_shares": "Hirshfeld's and Voronoi's, in our DFT code", "nearest_atoms_of_the_replaced_atom_Å": {"O": [1.94, 1.94, 1.94, 1.94, 1.99, 1.99]}, "by_charge": {"0": {"nearest_atoms_Å": {"O": [2.29, 2.29, 2.41, 2.41, 2.54]}, "guest_off_its_site_Å": 0.52, "largest_move_of_a_host_atom_Å": 1.0, "the_cell's_moment_μB": 0, "highest_filled_orbital": {"eV": -0.23, "percent_on_the_guest": 0}, "lowest_empty_orbital": {"eV": 4.35, "percent_on_the_guest": 0}}, "-2": {"nearest_atoms_Å": {"O": [2.27, 2.28, 2.28, 2.34, 2.34]}, "guest_off_its_site_Å": 0.15, "largest_move_of_a_host_atom_Å": 0.44, "the_cell's_moment_μB": 0, "highest_filled_orbital": {"eV": -0.21, "percent_on_the_guest": 0}, "lowest_empty_orbital": {"eV": 4.26, "percent_on_the_guest": 0}}}}}, "structure": {"host": {"relaxed_in": "r²SCAN", "relaxed_by": "our DFT code", "cell": {"a": 4.596, "c": 2.953}, "sites": [["Ti", "2a", 0, 0, 0], ["O", "4f", 0.3046, 0.3046, 0]], "starting_structure": "a measured one from the Crystallography Open Database"}, "defect_in_r²SCAN": {"supercell_vectors_Å": [[9.193, 0.0, -2.953], [0.0, 4.596, -8.859], [4.596, 9.193, 0.0]], "the_16_nearest_atoms_from_the_guest_by_charge_Å": {"0": [["O", -0.64, 0.62, -2.08], ["O", -1.12, -1.97, -0.21], ["O", 2.03, 1.05, -0.19], ["O", -0.49, 1.28, 1.94], ["O", 1.31, -1.31, 1.52], ["O", 1.3, -1.29, -1.77], ["O", -2.68, 0.85, -0.21], ["O", -1.03, 2.69, -0.22], ["Ti", 0.51, -0.42, 2.99], ["Ti", 0.39, -0.42, -3.13], ["Ti", -2.24, 1.94, 1.23], ["Ti", -1.96, 1.93, -1.8], ["O", -1.03, -1.69, 2.7], ["O", 1.87, 0.99, 2.79], ["Ti", -1.95, -2.75, 1.21], ["Ti", 2.75, 1.9, 1.28]], "-2": [["O", 1.83, 1.31, 0.0], ["O", -1.39, -1.77, -0.01], ["O", -0.88, 0.83, 1.91], ["O", -0.86, 0.83, -1.91], ["O", 1.12, -1.15, 1.73], ["O", 1.13, -1.14, -1.74], ["Ti", 0.16, -0.22, 3.04], ["Ti", 0.14, -0.2, -3.04], ["O", -1.18, 2.87, 0.0], ["O", -2.93, 1.13, -0.01], ["Ti", -2.17, 2.09, 1.49], ["Ti", -2.17, 2.12, -1.52], ["O", 1.59, 1.22, 2.96], ["O", 1.61, 1.21, -2.95], ["O", -1.26, -1.61, 2.94], ["O", -1.25, -1.62, -2.97]]}}}, "notes": {"on all the methods": ["Charges from 0 to −2 were calculated, in a supercell of 78 atoms whose images lie 9.7 Å apart. There, at one mean-value k-point, away from Γ, VASP relaxed 49 defect structures with PBEsol, and then, with r²SCAN, the best at each charge that the defect held. A relaxation stops, often at its first step in the second functional, once it is predicted to gain under 4 meV more in the first or 8 meV in the second (16 after its first step), and that gain is counted. One that runs out of steps may have up to 50 meV left. The size correction (after Kumagai and Oba) uses a static permittivity of over 200. Of the structures in PBEsol, 16 began from random distortions, at charges of 0 and −2, and twelve of these came to no usable end. Where PBEsol left other forms near the best there, the lowest few were relaxed in r²SCAN too. Next, one in PBEsol began from the best structure of a nearby charge. Last, at 0, 16 in PBEsol began with two of the host's O atoms joined, which led to a lower state at a charge of 0. That stage, with its finds carried to nearby charges, lowered the first supercell's own state by 1.35 eV at 0. Since the first supercell's size can decide between close structures, one more of them, at a charge of −2, was relaxed in r²SCAN in a larger one too. No clearly lower state came of that.", "No run was made at a positive charge, since the search stops where PBEsol shows no level of the defect's own for more holes, so such a state isn't ruled out.", "This Sr has no valence electron left to give once the defect's charge is −2, so at 0 the further holes are on the host's atoms.", "Only the nearest neighbours are listed, so longer bonds may be left out.", "Every value leaves out spin–orbit coupling, which in r²SCAN hardly changes the host's gap.", "The host was relaxed with its symmetry kept. On a coarser k-mesh that both codes took, VASP's gap with the supercell's PAW files differs from our DFT code's in HSE06 by −0.077 eV (−2.3%), and in DD-RSH-CAM by −0.083 eV (−2.1%). The conduction-band bottom is set by our DFT code's gap, so depths below it from VASP's cells would change by as much against VASP's own.", "DD-RSH-CAM's share of exact exchange comes from the electronic permittivity in r²SCAN, and wasn't made self-consistent. Fitted to the screening in the random-phase approximation on r²SCAN's bands, its inverse range is 1.44 Å⁻¹.", "The search can still miss a lower structure. In 91 settled defects of a random sample, twelve further random starting structures at each charge that they held lowered the least energy at some Fermi level by over 0.1 eV in 11, in r²SCAN's first supercell. The median of those falls was 0.4 eV (17% of the gap), and the largest 1.9 eV. Counting unstable charges too, 27 of 424 states fell by over 0.1 eV. This record's values include no such further random structures.", "To scale any error here, 0.1 eV is 3% of this crystal's gap in HSE06. The tests and other runs of ours that the methods' notes cite mostly used earlier builds of the programs."], "on r²SCAN": ["Aligned by the mean electrostatic potential, HSE06's valence-band top lies 0.63 eV below r²SCAN's, and its conduction-band bottom 0.56 eV above r²SCAN's, whose gap is 2.19 eV with the supercell's settings. Unless it is said below, a deep level stays put while those edges move, so its depth changes by that edge's shift.", "With r²SCAN, VASP also relaxed the states that are stable or nearly so in a larger supercell, of 192 atoms whose images lie 13.0 Å apart, and corrected them likewise. That changed their energies by +0.01 eV at 0 and +0.10 eV at −2. The results include those changes, while the structures are the first cell's. Any other charge takes the change of the nearest one that was repeated. Counting from the valence-band top, the first cell alone gave (0/−2) at 0.80 eV. A still larger cell might move the formation energy by up to as much again, either way.", "The level (0/−2) takes more than one electron at once (negative U), and there the charge −1 lies 0.65 eV higher with its hole self-trapped (and its self-interaction taken out).", "At a charge of −2, it has 6 O at 2.25 to 2.37 Å, where Ti had 6 O at 1.95 to 1.98 Å, and lies 0.3 Å off the site.", "These further numbers aren't settled. The distortion that traps the hole costs 1.01 eV, so that its light would peak at 2.17 eV.", "With the Fermi level at the valence-band top, the formation energy is 6.57 eV at a charge of −1. By these runs that charge is never stable.", "O₂ is taken as no richer than at 1000 K and 1 bar, and all else is at 0 K.", "The supercell's shape and volume were held, and the strain around this Sr reaches its images, so the formation energies may be too high or too low.", "In such a compound of Ti, HSE06's gap may be too wide as well as too narrow, and the levels' depths err with it. The edges' error also passes into the formation energies of charged states, and of those with a shallow or localised carrier.", "The chemical potentials rest on energies at 0 K in r²SCAN, by our DFT code, of the elements, the host and any competing phases, each relaxed within its symmetry and searched for lower magnetic states in small cells. Those phases were picked from lists of known and predicted crystals by earlier calculations and learned potentials' estimates, so one may have been missed. Unmeasured cells that seem to be only the host with a little of the guest weren't counted.", "Between the charges 0 and −2 this Sr's Bader charge changes by only 0.03 e, so the carriers that make that difference probably lie mostly on the host's atoms."], "on HSE06": ["Our DFT code then relaxed the perfect cell and three of the defect's structures in HSE06, on the same lattice. The perfect cell's atoms moved by up to 0.02 Å, which gained 0.06 eV, and the defect's structures were given the same moves beforehand. The valence-band top and the gap of 3.42 eV are HSE06's by our DFT code for the crystal's own cell, whose atoms were relaxed likewise, but on a k-mesh and with its symmetry kept. That widened the gap by 0.04 eV.", "At each structure's end our DFT code searched for a lower electronic state, with the net spin free. The atoms were held in that search, so it can miss a state that is lower only once they have moved. For the states that count it found none more than 0.03 eV lower.", "With r²SCAN, VASP also relaxed the states that are stable or nearly so in a larger supercell, of 192 atoms whose images lie 13.0 Å apart, and corrected them likewise. That changed their energies by +0.01 eV at 0 and +0.10 eV at −2. HSE06 wasn't run in that cell, and its energies at those charges are given the same changes. Any other charge takes the change of the nearest one that was repeated.", "As the Fermi level rises through the gap, the defect's charge goes from 0 to −2. (0/−2) lies 1.04 eV above the valence-band top and 2.37 eV below the conduction-band bottom. It takes more than one electron at once (negative U), and there the charge −1 lies 0.57 eV higher. No positive state was found to be stable in the gap.", "Counting from the valence-band top, the study from r²SCAN's energies, in HSE06's gap of 3.38 eV on r²SCAN's structure, has (0/−2) at 0.85 eV.", "At a charge of −2, it has 6 O at 2.25 to 2.36 Å, where Ti had 6 O at 1.94 to 1.99 Å.", "The defect's own relaxation in HSE06 gained 0.13 eV at 0, 0.11 eV at −1 and 0.05 eV at −2.", "In such a compound of Ti, HSE06's gap may be too wide as well as too narrow, and the levels' depths err with it."], "on DD-RSH-CAM": ["Our DFT code then relaxed the perfect cell and three of the defect's structures in DD-RSH-CAM, on the same lattice. The perfect cell's atoms moved by up to 0.02 Å, which gained 0.12 eV, and the defect's structures were given the same moves beforehand. The valence-band top and the gap of 4.12 eV are DD-RSH-CAM's by our DFT code for the crystal's own cell, whose atoms were relaxed likewise, but on a k-mesh and with its symmetry kept. That widened the gap by 0.07 eV. DD-RSH-CAM's share of exact exchange falls from 100% at short range to 14% at long range, which is the inverse of the crystal's electronic permittivity, and is half way between at 0.3 Å. Where a band edge is made of d levels whose shell isn't full, DD-RSH-CAM's gap can be far too wide: by 1 to 3 eV in the monoxides from MnO to NiO (Liu et al., 2020, J. Phys.: Condens. Matter 32, 015502). In our tests it is 0.7 eV too wide in TiO₂, whose shell is empty, and in LiCoO₂, whose cobalt has no moment, it is 6.5 eV where HSE06 gives 4.2.", "At each structure's end our DFT code searched for a lower electronic state, with the net spin free. The atoms were held in that search, so it can miss a state that is lower only once they have moved. For the states that count it found none more than 0.03 eV lower.", "With r²SCAN, VASP also relaxed the states that are stable or nearly so in a larger supercell, of 192 atoms whose images lie 13.0 Å apart, and corrected them likewise. That changed their energies by +0.01 eV at 0 and +0.10 eV at −2. DD-RSH-CAM wasn't run in that cell, and its energies at those charges are given the same changes. Any other charge takes the change of the nearest one that was repeated.", "As the Fermi level rises through the gap, the defect's charge goes from 0 to −2. (0/−2) lies 1.34 eV above the valence-band top and 2.77 eV below the conduction-band bottom. It takes more than one electron at once (negative U), and there the charge −1 lies 0.37 eV higher. No positive state was found to be stable in the gap.", "Counting from the valence-band top, the study from r²SCAN's energies, in HSE06's gap of 3.4 eV, has (0/−2) at 0.85 eV. That puts (0/−2) 2.53 eV below HSE06's conduction-band bottom.", "The defect's own relaxation in DD-RSH-CAM gained 0.18 eV at 0, 0.21 eV at −1 and 0.09 eV at −2.", "The following capture's numbers are only for information, and aren't settled, since one of its two states isn't counted as stable. At a charge of 0 the defect can capture an electron from the conduction-band bottom, which frees 2.41 eV. Its luminescence isn't settled, since with the atoms held the charge of −1 didn't stay on the defect, so these numbers are only for information. The atoms then move, by 5.8 amu^½ Å in mass-weighted distance, and give 2.38 eV to phonons, so the emission peaks at 0.03 eV. Of that relaxation, 0.06 eV is the correction for the cell's size, mostly for the ions' polarisation beyond it. The motion and its forces are only those within the cell. By the forces that set off that motion, the phonons' mean energy is 25 meV, and so the Huang–Rhys factor is 94. That makes the band 0.58 eV wide at half its height in the cold, and 0.86 eV at 300 K. The two states' parabolas cross 0.00 eV up, which is the classical barrier to capture without light. Any error in DD-RSH-CAM's gap passes into these energies. The two charges' structures weren't found in matching places and orientations, and copies that are alike in the crystal can differ in energy in this supercell at its one k-point. So the final state was relaxed again from its copy nearest the initial structure, and ended 0.06 eV higher. The relaxation above is to the state as first found, and is unsure by at least that difference, which is 2% of it. This capture is at the level (0/−1), 1.71 eV above the valence-band top and 2.41 eV below the conduction-band bottom. That isn't among the levels above, since the state at a charge of −1 misses being stable by 0.37 eV where it comes nearest. In that state, with one unpaired electron and 75% of the atoms' spin on one O, it has 6 O at 2.25 to 2.40 Å, where Ti had 6 O at 1.94 to 2.00 Å, and lies 0.3 Å off the site."]}, "run_times": ["HSE06 single point, with a search for lower states, in our DFT code (78 atoms): 280 s on 8 vCPUs (AMD EPYC).", "HSE06 relaxation, with a search for lower states, in our DFT code, 2 runs (78 atoms): 139 to 597 s each on 8 vCPUs (AMD EPYC).", "HSE06 band edges of the host in our DFT code (6 atoms): 11 s on 16 vCPUs (AMD EPYC).", "HSE06 relaxation of the host's own cell in our DFT code (6 atoms): 34 s on 8 vCPUs (Intel Xeon).", "HSE06 band edges of the host in our DFT code (6 atoms): 11 s on 8 vCPUs (AMD EPYC).", "HSE06 relaxation, with a search for lower states, in our DFT code, 2 runs (78 atoms): 16 to 24 s each on one H200.", "DD-RSH-CAM single point, with a search for lower states, in our DFT code, 2 runs (78 atoms): 417 to 3,480 s each on 8 vCPUs (AMD EPYC, Intel Xeon).", "DD-RSH-CAM relaxation, with a search for lower states, in our DFT code, 3 runs (78 atoms): 310 to 6,407 s each on 8 vCPUs (AMD EPYC, Intel Xeon).", "DD-RSH-CAM band edges of the host in our DFT code (6 atoms): 13 s on 16 vCPUs (AMD EPYC).", "DD-RSH-CAM relaxation of the host's own cell in our DFT code (6 atoms): 21 s on 8 vCPUs (AMD EPYC).", "DD-RSH-CAM band edges of the host in our DFT code (6 atoms): 43 s on 8 vCPUs (Intel Xeon).", "DD-RSH-CAM relaxation, with a search for lower states, in our DFT code, 2 runs (78 atoms): 26 to 46 s each on one H200.", "HSE06 single point of a reference in our DFT code, 2 runs (1 to 2 atoms): 17 to 37 s each on 8 vCPUs (AMD EPYC).", "r²SCAN single point, with a search for lower states, in our DFT code, 3 runs (78 atoms): 48 to 68 s each on 8 vCPUs (AMD EPYC, Intel Xeon).", "r²SCAN single point of a reference in our DFT code, 2 runs (1 to 2 atoms): 3 to 6 s each on 8 vCPUs (AMD EPYC)."]}